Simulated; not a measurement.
{"formula": "Ba(H2PO2)2", "space_group": "Ccce", "property": "phonon spectrum", "method": {"name": "harmonic phonons by finite displacements in r²SCAN+rVV10", "program": "Our DFT code for the forces and phonopy 4.13 for the interpolation, with our own scripts for the force constants and sums", "known_error": "In our tests of r²SCAN, 11 of 136 crystals with a measured structure had an imaginary mode, and in 7 crystals whose lowest mode was at 20i to 73i cm⁻¹, VASP's lay within 9 cm⁻¹ of it."}, "notes": ["The LO–TO splitting is from Born charges and ε∞ found by perturbation theory in our DFT code with r²SCAN.", "The zone's boundary is listed only where a wave doubles the cell.", "A negative frequency is an imaginary one.", "Wavevectors q are in the reciprocal axes of the conventional cell. After ≡ comes the shortest equivalent one.", "The remaining notes are on the crystal's structure and ground state.", "The gap in r²SCAN+rVV10 is typically 20 to 30% too narrow, by our tests."], "caution": "Some of these results are doubtful; see the notes after them.", "values": {"has_imaginary_modes": null, "highest_frequency_cm-1": 2433, "optical_frequencies_at_gamma_cm-1": [77, 84, 84, 93, 107, 109, 113, 126, 139, 148, 151, 154, 154, 162, 165, 165, 166, 166, 170, 172, 195, 201, 241, 250, 250, 251, 274, 440, 447, 462, 480, 792, 799, 805, 812, 903, 919, 921, 940, 1022, 1039, 1042, 1060, 1076, 1084, 1087, 1095, 1146, 1147, 1150, 1151, 1151, 1152, 1152, 1159, 2398, 2413, 2418, 2418, 2425, 2428, 2432, 2433], "frequencies_at_zone_boundary_cm-1": {"q = (1, 0, 0) ≡ (0, 1, 0)": [-14, 35, 37, 71, 83, 93, 95, 98, 112, 113, 136, 143, 143, 144, 144, 148, 151, 160, 167, 173, 178, 180, 182, 200, 202, 246, 246, 247, 254, 273, 440, 462, 470, 477, 792, 799, 805, 812, 903, 919, 921, 940, 1039, 1042, 1060, 1062, 1077, 1082, 1088, 1094, 1148, 1148, 1149, 1150, 1153, 1154, 1159, 1159, 2398, 2413, 2418, 2425, 2429, 2429, 2432, 2433], "q = (0, 0, 1/2)": [36, 36, 62, 62, 79, 79, 128, 128, 130, 130, 136, 136, 148, 148, 151, 151, 160, 160, 162, 162, 169, 169, 193, 193, 212, 212, 243, 243, 276, 276, 444, 444, 470, 470, 796, 796, 815, 815, 911, 911, 930, 930, 1030, 1030, 1049, 1049, 1080, 1080, 1094, 1094, 1146, 1146, 1153, 1153, 1154, 1154, 1176, 1176, 2403, 2403, 2424, 2424, 2426, 2426, 2433, 2433], "q = (1/2, 1/2, 1/2)": [40, 40, 71, 71, 93, 93, 95, 95, 99, 99, 129, 129, 152, 152, 158, 158, 161, 161, 166, 166, 173, 173, 197, 197, 203, 203, 246, 246, 275, 275, 447, 447, 469, 469, 803, 803, 803, 803, 921, 921, 921, 921, 1039, 1039, 1040, 1040, 1085, 1085, 1089, 1089, 1147, 1147, 1152, 1152, 1153, 1153, 1177, 1177, 2412, 2412, 2412, 2412, 2430, 2430, 2431, 2431], "q = (1, 0, 1/2) ≡ (0, 1, 1/2)": [43, 43, 78, 78, 79, 79, 120, 120, 134, 134, 135, 135, 145, 145, 151, 151, 154, 154, 157, 157, 176, 176, 200, 200, 214, 214, 239, 239, 268, 268, 450, 450, 468, 468, 796, 796, 813, 813, 911, 911, 930, 930, 1037, 1037, 1045, 1045, 1082, 1082, 1091, 1091, 1146, 1146, 1152, 1152, 1161, 1161, 1166, 1166, 2403, 2403, 2422, 2422, 2428, 2428, 2433, 2433], "q = (1/2, 1/2, 0)": [47, 47, 62, 62, 82, 82, 123, 123, 132, 132, 137, 137, 138, 138, 155, 155, 156, 156, 163, 163, 172, 172, 196, 196, 212, 212, 243, 243, 272, 272, 447, 447, 470, 470, 804, 804, 805, 805, 912, 912, 929, 929, 1035, 1035, 1046, 1046, 1083, 1083, 1091, 1091, 1146, 1146, 1152, 1152, 1157, 1157, 1174, 1174, 2409, 2409, 2416, 2416, 2429, 2429, 2431, 2431]}, "dispersion_cm-1": {"(ζ, 0, 0)": {"ζ = 0": [0, 0, 0, 77, 84, 84, 93, 107, 110, 113, 139, 139, 148, 151, 153, 154, 162, 165, 165, 166, 170, 172, 173, 195, 201, 241, 250, 251, 274, 290, 440, 447, 462, 480, 799, 805, 805, 812, 903, 919, 921, 940, 1022, 1039, 1041, 1060, 1079, 1084, 1087, 1095, 1147, 1150, 1151, 1151, 1152, 1152, 1159, 1194, 2404, 2413, 2418, 2418, 2425, 2428, 2432, 2433], "ζ = 1/2*": [42, 54, 61, 64, 81, 82, 117, 127, 128, 133, 135, 136, 140, 145, 151, 155, 156, 159, 159, 167, 168, 176, 194, 199, 211, 212, 241, 245, 266, 278, 444, 450, 469, 471, 803, 804, 805, 805, 912, 913, 929, 929, 1031, 1039, 1045, 1047, 1081, 1085, 1090, 1091, 1145, 1147, 1151, 1154, 1154, 1159, 1168, 1178, 2408, 2410, 2415, 2416, 2429, 2430, 2431, 2432], "ζ = 1": [-14, 35, 37, 71, 83, 93, 95, 98, 112, 113, 136, 143, 143, 144, 144, 148, 151, 160, 167, 173, 178, 180, 182, 200, 202, 246, 246, 247, 254, 273, 440, 462, 470, 477, 792, 799, 805, 812, 903, 919, 921, 940, 1039, 1042, 1060, 1062, 1077, 1082, 1088, 1094, 1148, 1148, 1149, 1150, 1153, 1154, 1159, 1159, 2398, 2413, 2418, 2425, 2429, 2429, 2432, 2433]}, "(0, ζ, 0)": {"ζ = 0": [0, 0, 0, 77, 84, 84, 93, 107, 109, 113, 126, 139, 148, 151, 153, 154, 162, 165, 166, 166, 166, 172, 195, 197, 201, 241, 250, 250, 251, 274, 440, 462, 467, 480, 792, 799, 805, 812, 903, 919, 921, 940, 1039, 1041, 1060, 1063, 1076, 1084, 1087, 1095, 1146, 1150, 1151, 1151, 1152, 1152, 1159, 1159, 2398, 2413, 2418, 2425, 2428, 2429, 2432, 2433], "ζ = 1/2*": [-12, 24, 27, 75, 84, 88, 95, 96, 113, 115, 133, 140, 141, 146, 149, 154, 157, 164, 165, 171, 171, 175, 191, 199, 202, 243, 247, 250, 253, 273, 440, 462, 468, 479, 792, 799, 805, 812, 903, 919, 921, 940, 1039, 1042, 1060, 1062, 1077, 1083, 1088, 1095, 1147, 1148, 1150, 1150, 1153, 1153, 1159, 1159, 2398, 2413, 2418, 2425, 2428, 2429, 2432, 2433], "ζ = 1": [-14, 35, 37, 71, 83, 93, 95, 98, 112, 113, 136, 143, 143, 144, 144, 148, 151, 160, 167, 173, 178, 180, 182, 200, 202, 246, 246, 247, 254, 273, 440, 462, 470, 477, 792, 799, 805, 812, 903, 919, 921, 940, 1039, 1042, 1060, 1062, 1077, 1082, 1088, 1094, 1148, 1148, 1149, 1150, 1153, 1154, 1159, 1159, 2398, 2413, 2418, 2425, 2429, 2429, 2432, 2433]}, "(0, 0, ζ)": {"ζ = 0": [0, 0, 0, 77, 84, 84, 93, 107, 109, 122, 126, 139, 148, 153, 153, 154, 162, 165, 165, 166, 170, 172, 174, 195, 201, 250, 250, 251, 274, 284, 440, 447, 462, 480, 792, 799, 812, 817, 903, 919, 921, 940, 1022, 1039, 1041, 1060, 1076, 1084, 1091, 1095, 1146, 1147, 1151, 1151, 1152, 1152, 1159, 1195, 2398, 2413, 2418, 2425, 2425, 2428, 2432, 2433], "ζ = 1/8": [-5, 17, 28, 76, 78, 87, 94, 109, 115, 124, 128, 139, 150, 151, 152, 155, 161, 162, 165, 168, 171, 171, 172, 197, 201, 245, 248, 250, 276, 283, 441, 447, 463, 479, 792, 799, 812, 817, 903, 918, 922, 939, 1022, 1038, 1042, 1059, 1076, 1084, 1091, 1095, 1146, 1147, 1150, 1152, 1153, 1153, 1158, 1194, 2398, 2412, 2420, 2425, 2425, 2428, 2432, 2433], "ζ = 1/4*": [10, 34, 52, 62, 79, 82, 107, 118, 123, 125, 133, 139, 146, 153, 154, 156, 158, 158, 163, 168, 169, 171, 177, 200, 201, 233, 246, 247, 278, 280, 442, 446, 464, 477, 793, 798, 813, 816, 905, 916, 924, 937, 1024, 1036, 1043, 1056, 1077, 1083, 1092, 1095, 1146, 1147, 1151, 1153, 1153, 1157, 1159, 1190, 2399, 2409, 2422, 2425, 2425, 2427, 2432, 2433], "ζ = 1/2": [36, 36, 62, 62, 79, 79, 128, 128, 130, 130, 136, 136, 148, 148, 151, 151, 160, 160, 162, 162, 169, 169, 193, 193, 212, 212, 243, 243, 276, 276, 444, 444, 470, 470, 796, 796, 815, 815, 911, 911, 930, 930, 1030, 1030, 1049, 1049, 1080, 1080, 1094, 1094, 1146, 1146, 1153, 1153, 1154, 1154, 1176, 1176, 2403, 2403, 2424, 2424, 2426, 2426, 2433, 2433]}}, "density_of_states": {"bin_width_cm-1": 200, "percent_of_modes": [36, 9, 6, 2, 10, 24, 0, 0, 0, 0, 0, 0, 12], "percent_imaginary": "<0.1"}, "mean_frequency_cm-1": null, "zero_point_energy_meV_per_atom": null, "vibrational_entropy_J_per_K_mol_atoms": null, "isochoric_heat_capacity_J_per_K_mol_atoms": null}, "structure": {"origin_choice": 2, "cell": {"a": 6.259, "b": 15.062, "c": 6.125}, "sites": [["Ba", "4a", 0, 0.25, 0.25], ["H", "16i", 0.1208, 0.0436, 0.6195], ["P", "8f", 0, 0.6021, 0.25], ["O", "16i", 0.1497, 0.1543, 0.896]], "relaxed_in": "r²SCAN+rVV10", "starting_structure": "a measured one from the Crystallography Open Database"}, "ground_state": {"method": "r²SCAN+rVV10", "program": "our DFT code", "energy_above_hull_meV_per_atom": 53, "magnetic_order": "none"}, "notes_on_the_results": {"notes": ["The force constants are from frozen waves at 6 distinct wavevectors, on a superlattice that is at least 12 Å across. One more wave was calculated, where the interpolation was imaginary. One further wave was calculated apart, and the interpolation doesn't use it.", "It isn't settled whether any mode is imaginary. The lowest calculated mode is 14i cm⁻¹ at the zone-boundary point q = (1, 0, 0) ≡ (0, 1, 0). That mode's stiffness is within the calculation's noise of zero. It has 47% of its kinetic energy on Ba, 26% on P and 25% on O, and moves the atoms mostly along c. H moves furthest.", "The optical frequencies at Γ are without the shift of the longitudinal modes, which takes none above the highest.", "The sums over the modes don't count as values, since they need every mode to be real, which is in doubt. With every imaginary mode taken as a real one of the same size, the sums over the zone give a mean frequency of 764 cm⁻¹, a zero-point energy of 142.0 meV per atom, and at 298 K an entropy of 17.6 and a heat capacity of 13.5 J/(K·mol of atoms). The lowest gap in the spectrum runs from 290 to 440 cm⁻¹.", "The dispersion's lines are in the reciprocal axes of the conventional cell, and run from Γ up to the wave that doubles the primitive cell. A point with * is interpolated, which is least sure for the lowest branches, and can make a real mode imaginary. At ζ = 0 the longitudinal modes have their shift for that direction. Here the interpolation may well make the lowest modes too soft."]}, "run_times": {"this_property": ["Our DFT code, r²SCAN+rVV10 single point, 2 runs (22 atoms): 9 s (48 k-points) and 18 s (96 k-points) on 4 vCPUs (AMD EPYC).", "Our DFT code, r²SCAN+rVV10 single point, 110 runs: from 5 s (22 atoms, 48 k-points) to 77 s (176 atoms, 12 k-points) on 16 vCPUs (AMD EPYC), summing to 33 min.", "Our DFT code, r²SCAN DFPT permittivity and Born charges with their ground state (22 atoms, 36 k-points, further k-points of its own for the field's response): 12 s on 16 vCPUs (AMD EPYC).", "phonopy, phonon spectrum and thermal properties from given force constants (22 atoms): 7 s on 4 vCPUs (AMD EPYC).", "phonopy, phonon density of states from given force constants (22 atoms): 3 s on 4 vCPUs (AMD EPYC).", "phonopy, phonon dispersion from given force constants (22 atoms): 2 s on 4 vCPUs (AMD EPYC).", "Together these used 8.9 vCPU-hours."]}}